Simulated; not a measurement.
{"formula": "Eu2SiO4", "space_group": "Pnma", "property": "Mössbauer parameters", "of": {"nucleus": "151Eu"}, "method": {"name": "r²SCAN", "program": "dft", "known_error": "In our tests its isomer shifts missed 26 measured ones by 1.3 mm/s on average, of a range of 14."}, "notes": ["The parameters are for atoms at rest. Velocities are for the γ ray of 21.54 keV. The coupling is eQVzz, for the ground level's tabulated quadrupole moment Q of +903 mb (Stone, IAEA, INDC(NDS)-0833, 2021). A site's number counts its element's sites in the structure's order.", "The isomer shift is against EuF₃, from the density at the nucleus by a straight line that is fitted to the measured shifts of 26 sites. It spreads the shifts of Eu(II) about half as widely again as they are measured. For Eu(III) it has held only in oxides and a fluoride. Beside Cl and Br, r²SCAN left that ion partly divalent, and its shift 4 mm/s too low. We haven't compared this nucleus's calculated couplings with measured ones.", "Spin–orbit coupling is left out, which can move the gradients at and beside Eu. In our tests it moved some heavy elements' by next to nothing, and Bi's in Bi₂Se₃ by over half.", "The gradients are those of the magnetic state, whose order, uneven filling of the orbitals or slight distortion can give a site a gradient or an asymmetry that the structure's symmetry forbids.", "Where the asymmetry is near 1, the signs and Vzz's axis say little.", "The line was fitted to shifts from −13.6 to +0.8 mm/s, so one outside that range may be further off.", "The remaining notes are on the crystal's structure and ground state.", "r²SCAN can make the volume of a compound of divalent Eu 5% too small.", "r²SCAN puts europium's filled 4f states too high, so the real gap may be much wider than r²SCAN's.", "r²SCAN can choose the wrong magnetic order, or give one to a crystal that really has none."], "caution": "The crystal's structure or ground state is in some doubt; see the notes after the results.", "structure": {"cell": {"a": 7.063, "b": 5.543, "c": 9.822}, "sites": [["Eu", "4c", 0.0073, 0.25, 0.1965], ["Eu", "4c", 0.3462, 0.25, 0.927], ["Si", "4c", 0.278, 0.25, 0.5779], ["O", "4c", 0.0072, 0.25, 0.9226], ["O", "4c", 0.1901, 0.25, 0.4225], ["O", "8d", 0.1931, 0.0092, 0.6506]], "relaxed_in": "r²SCAN", "starting_structure": "a calculated one from the Materials Project"}, "values": {"sites": {"Eu1": {"isomer_shift_mm_per_s": -13.4, "quadrupole_coupling_mm_per_s": 18.09, "Vzz_1e21_V_per_m2": 14.4, "asymmetry": 0.83, "Vzz_axis": "along b"}, "Eu2": {"isomer_shift_mm_per_s": -14.1, "quadrupole_coupling_mm_per_s": -13.98, "Vzz_1e21_V_per_m2": -11.1, "asymmetry": 0.64, "Vzz_axis": "along a (towards a neighbouring O)"}}, "mean_isomer_shift_mm_per_s": -13.7}, "ground_state": {"method": "r²SCAN", "program": "dft", "energy_above_hull_meV_per_atom": 10, "magnetic_order": "ferromagnetic"}, "notes_on_the_results": {"notes": ["No hyperfine field is given, since in our tests at Eu and Gd its contact part was 3 to 8 times the whole measured field.", "The remaining notes are on the crystal's structure and ground state.", "The crystal lies 10 meV per atom above another structure of this formula, one from the Materials Project in space group P2_1/c."]}, "run_times": {"this_property": ["r²SCAN single point with electric field gradients (28 atoms, 108 k-points, spin-polarised): 50 s on 16 vCPUs (AMD EPYC)."]}}